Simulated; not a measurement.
{"formula": "Cu2MgSiTe4", "space_group": "I-42m", "property": "vacancy", "of": {"defect": "Mg vacancy", "charge": 0}, "method": {"name": "r²SCAN+rVV10 supercell, relaxed in a fixed cell", "program": "dft", "known_error": "In 25 pure metals the vacancy's energy was 0.3 eV from the measured one on average and up to 1.1 eV off, and five vacancies other than O's in compounds with a gap were 0.2 to 1.1 eV too low; no alloy or metallic compound was checked, and of magnetic compounds only two oxides, whose O vacancies were 0.3 and 0.9 eV too high."}, "notes": ["It is in a supercell of 64 atoms that repeats every 12.2 Å.", "In the compound the chemical potential of Mg is at most its element's, and wherever it is lower, the vacancy costs less by as much.", "This functional tends to spread holes that may really be localised, with a distortion and a deep level, and no starting structure was made to localise a single one.", "Only the neutral defect was calculated, though in a crystal with a gap a charged one may cost less.", "The values leave out spin–orbit coupling.", "The remaining notes are on the crystal's structure and ground state.", "r²SCAN+rVV10 puts Cu's and Ag's filled d levels too high, so such a compound's gap is typically 0.6 to 1.1 eV too narrow, and can close.", "With spin–orbit coupling a gap in r²SCAN+rVV10 is usually too narrow, so it needn't be nearer the real one than the gap without."], "caution": "Some of these results are doubtful; see the notes after them.", "structure": {"cell": {"a": 6.11, "c": 11.741}, "sites": [["Cu", "4d", 0, 0.5, 0.25], ["Mg", "2a", 0, 0, 0], ["Si", "2b", 0, 0, 0.5], ["Te", "8i", 0.232, 0.232, 0.3667]], "relaxed_in": "r²SCAN+rVV10", "starting_structure": "a calculated one, made by putting other elements into a structure from the Materials Project or the Crystallography Open Database and relaxing it with the learned potential PET-OMat"}, "values": {"formation_energy_with_its_atom_put_in_its_element_eV": 2.28, "the_same_with_no_atom_moved_eV": 2.68, "element_as": "hcp Mg (space group P6_3/mmc)", "change_of_net_moment_muB": 0.0}, "ground_state": {"method": "r²SCAN+rVV10", "program": "dft", "energy_above_hull_meV_per_atom": 25, "magnetic_order": "none"}, "notes_on_the_results": {"notes": ["Relaxing moves the nearest atoms: 4 Te by 0.24 Å inwards.", "The crystal's gap in r²SCAN+rVV10 is 1.02 eV, and the vacancy leaves 2.0 holes in the valence band or near it. Electrons or holes crowd the band of so small a cell, and an estimate of that, 0.13 eV, has been taken off the energy. Even so, the vacancy's energy can lie 0.5 eV from a lone one's.", "A learned potential (PET-OMat) gave DFT its first guess, and found no other low minimum by pushing the atoms around this vacancy. Two further starting structures for DFT had a new bond between two of the vacancy's anions. Those gave no clearly lower form."]}, "run_times": {"this_property": ["The learned potential PET-OMat, relaxations of a supercell with a vacancy (63 atoms, 1 defect position): 19 s on 16 vCPUs (AMD EPYC).", "r²SCAN+rVV10 relaxation in a fixed cell, 4 runs (9 k-points): from 35 s (64 atoms, 4 steps) to 94 s (63 atoms, 7 steps) on 16 vCPUs, summing to 3.5 min.", "r²SCAN+rVV10 single point, 8 runs (63 atoms): from 27 s to 2.2 min (both of those: 9 k-points, spin-polarised) on 16 vCPUs, summing to 8.9 min.", "r²SCAN+rVV10 single point, 2 runs (8 atoms): 9 s (72 k-points) and 17 s (128 k-points) on 4 vCPUs (Intel Xeon).", "Together these used 3.4 vCPU-hours.", "Its runs, timed or not, include those on the perfect crystal, but not any shared ones behind its element's energy."]}}